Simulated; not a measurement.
{"formula": "Ba2BiInSe5", "space_group": "Cmc2_1", "property": "point defect", "of": {"defect": "Se vacancy", "site": ["Se", "4a", 0, 0.4957, 0.914]}, "method": {"name": "HSE06 supercell at one k-point, with the atoms held where r²SCAN+rVV10 left them after a search in PBEsol, and corrected for its size", "program": "VASP 6.6.1, with our DFT code for the band gap and the permittivities, and pydefect 0.10.1 for the correction", "known_error": "Seven anion vacancies' levels were 0.5 eV from measured ones on average."}, "notes": ["Only the nearest neighbours are listed, so longer bonds may be left out."], "caution": "Some of these results are doubtful; see the notes after them.", "values": {"host_band_gap_eV": 1.78, "stable_charges": [2, 0], "further_charges_may_be_stable": true, "transition_levels": [{"charges": "+2/0", "above_valence_band_eV": 1.02, "below_conduction_band_eV": 0.76}]}, "structure": {"cell": {"a": 4.325, "b": 19.093, "c": 13.23}, "sites": [["Ba", "4a", 0, 0.1134, 0], ["Ba", "4a", 0, 0.129, 0.3735], ["Bi", "4a", 0, 0.2163, 0.6632], ["In", "4a", 0, 0.442, 0.2438], ["Se", "4a", 0, 0.045, 0.6322], ["Se", "4a", 0, 0.2847, 0.0177], ["Se", "4a", 0, 0.3125, 0.32], ["Se", "4a", 0, 0.3585, 0.6843], ["Se", "4a", 0, 0.4957, 0.914]], "relaxed_in": "r²SCAN+rVV10", "starting_structure": "a measured one from the Crystallography Open Database"}, "ground_state": {"method": "r²SCAN+rVV10", "program": "our DFT code", "energy_above_hull_meV_per_atom": 0, "magnetic_order": "none"}, "notes_on_the_results": {"notes": ["Charges from +2 to 0 were calculated, in a supercell of 54 atoms whose images lie 11.5 Å apart. There, at one mean-value k-point, away from Γ, VASP relaxed eight defect structures with PBEsol, and then, with r²SCAN+rVV10, the best at each charge that the defect held. A relaxation stops, often at its first step in the second functional, once it is predicted to gain under 4 meV more in the first or 8 meV in the second, and that gain is counted. One that runs out of steps may have up to 50 meV left. The size correction (after Kumagai and Oba) uses a static permittivity of 16 to 37 by axis. Of three sites it is on the one that is lowest at a charge of +2, by 0.17 and 0.75 eV in PBEsol. Its other charges were started only there, and on another site its levels may differ. Of the five sites that Se has, only three were calculated.", "VASP then ran HSE06 on three of the defect's structures and on the perfect cell, with the atoms held. Those are the states that were stable in r²SCAN or might become so, and the hybrid hasn't tested any other charge. The valence-band top is the perfect cell's highest level, moved by r²SCAN's step from its k-point to the true top, and the gap of 1.8 eV is HSE06's by our DFT code. These values leave out spin–orbit coupling, which narrows the ground state's gap by 0.10 eV.", "As the Fermi level rises through the gap, the defect's charge goes from +2 to 0. (+2/0) lies 1.02 eV above the valence-band top and 0.76 eV below the conduction-band bottom. It takes more than one electron at once (negative U), and there the charge +1 lies 0.32 eV higher. No negative state was found to be stable in the gap.", "Counting from the valence-band top, the study from r²SCAN+rVV10's energies, in the same gap, has (+2/0) at 0.83 eV.", "At a charge of +2, one In atom nearby moves 1.1 Å away from the site, and then has 4 Se at 2.57 to 2.82 Å. At a charge of 0, its nearest In (at first 2.55 Å away) moves about 0.65 Å inwards.", "No run was made at a negative charge, since the search stops where PBEsol shows no level of the defect's own for more electrons, so such a state isn't ruled out.", "The remaining notes are on the crystal's structure and ground state.", "Spin–orbit coupling narrows the gap in r²SCAN+rVV10 little, if at all. In our tests on such compounds of Pb, Bi or Po, that gap was typically 20 to 30% narrower than HSE06's, which may itself be too wide."]}, "run_times": {"this_property": ["Our DFT code, r²SCAN single point, 2 runs (18 atoms): 53 s (20 k-points) and 2.5 min (80 k-points) on 4 vCPUs (Intel Xeon).", "Our DFT code, r²SCAN single point with band energies (18 atoms, 20 k-points, bands at 48 k-points): 37 s on 16 vCPUs (AMD EPYC).", "Our DFT code, r²SCAN single point with band energies, 3 runs (18 atoms): from 70 s (20 k-points, bands at 6 k-points) to 82 s (60 k-points, bands at 4 k-points) on 4 vCPUs (Intel Xeon), summing to 3.9 min.", "Our DFT code, HSE06 single point with band energies (18 atoms, 24 k-points, bands at 1 k-point): 3.5 min on 32 vCPUs (AMD EPYC).", "Our DFT code, r²SCAN DFPT Γ-point phonons, permittivity and Born charges with their ground state (18 atoms, 40 k-points, further k-points of its own for the field's response): 18 min on 4 vCPUs (Intel Xeon 6975P-C).", "pydefect, finite-size charge corrections, 10 runs: 2 to 3 s each on 4 vCPUs, summing to 22 s.", "Its runs, timed or not, include those on the perfect crystal, and the semilocal search for the defect's structures."]}}